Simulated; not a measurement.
{"material": "amorphous SiO₂/largely crystalline HfO₂ with an oxide layer of 50% Ce and 50% In", "family": "dipole layers between amorphous silica and largely crystalline hafnia", "design": {"dopant": "Ce", "codopant": "In", "share": 50}, "added_cations_1e14_per_cm2": {"Ce": 3.63, "In": 3.63}, "method": "Learned potentials made this structure. NEP89 quenched the two films, and PET-MAD relaxed them, and then, with every mass set to 25 u, melted the middle of the stack at 5000 K, held it at 3200 K for 4.5 ps, cooled it to 1400 K in 9 ps and then to 100 K, and relaxed it. r²SCAN at 500 eV (PAW, Γ point, dipole correction) then relaxed it for up to 12 steps, towards 0.12 eV/Å. Atoms tagged 0 stayed where the potentials put them, and those tagged 2 moved as one body. The undoped stacks' and crystalline oxides' values were calculated beforehand in the DFT code, with the same PAW files. A threshold shift is the vacuum step of a blank, which is the same stack with a layer of HfO₂, less this stack's.", "check_against_measurements": "This method missed its check: for six elements, differences between mean shifts were 0.32 V off, where 0.25 was allowed and predicting no change gives 0.44. That supports a large change's direction, and not its size. The other quantities are unchecked. No measured shift was compared for Ce. No measured shift was compared for In.", "limits": "There is no silicon channel, gate metal or fixed charge, and the layer was put at the interface by hand. The potentials have no explicit long-range electrostatics. PET-MAD's energies favour large dipoles more than r²SCAN's do, so it probably exaggerates differences between layers. The slab's free faces can set its gap. The melt's height is fixed by an assumed volume for each oxide, which the added thickness mostly repeats.", "note": "This is one small glass. Its step scatters from glass to glass by 0.6 to 1.2 V, depending on the layer, so only the mean of many is a prediction. A state's shares are as the DFT code divides it among the atoms, and another division would give other shares.", "zero_of_the_shifts": "The blank only adds HfO₂ to HfO₂, which should shift nothing, yet its vacuum step lies 0.26 ± 0.05 V from that of the stack with no layer, for an unknown cause. So the zero of these shifts is unsure by about that much, and those from the blank were mostly more negative than the measured ones.", "threshold_shift_of_all_cells_V": {"mean": -0.339, "standard_error": 0.061, "cells": 121, "mean_from_the_stack_with_no_layer": -0.083}, "r2SCAN": {"vacuum_step_hafnia_less_silica_eV": -1.796, "slab_gap_eV": 0.839, "highest_filled_state_shares": {"O": 0.95, "Si": 0.0, "Hf": 0.02, "In": 0.02, "Ce": 0.01}, "lowest_empty_state_shares": {"O": 0.04, "Si": 0.0, "Hf": 0.0, "In": 0.0, "Ce": 0.96}, "threshold_shift_V": 1.0, "largest_force_left_eV_per_angstrom": 0.343, "dopants": {"Ce": {"effective_coordination_number": 5.2, "oxygen_bond_angstrom": 2.244, "share_of_its_oxygens_on_Si": 0.37, "share_of_its_oxygens_on_Hf": 0.63}, "In": {"effective_coordination_number": 5.23, "oxygen_bond_angstrom": 2.148, "share_of_its_oxygens_on_Si": 0.29, "share_of_its_oxygens_on_Hf": 0.76}}, "Si_O_Si_bridges": 41, "oxygens_on_one_Si": 14, "O_O_bonds": 0}, "structure_from_the_learned_potentials": {"cell_angstrom": [10.5, 10.5, 29.0], "elements": "O Si O O Si O O O Si O O O Si Si O O Si O O Si Si Si O O O O O O O Si Si O O Si O Si Si O Si O O O O O O O Si O O Si O Si O Si O Si O O O Si O O O Si O O Si Si O O O O O O Hf O O Hf O Hf O Hf O O Hf O O O O O O Hf O O Hf Hf O O Hf O Hf O O O O O O Hf Hf Hf O Hf O Hf Hf O Hf O O O O Hf O O O Hf Hf O O Hf O O O Hf O O Hf O O O Hf O O O O In O In O O Ce In O O O O O O Ce O O Ce O Ce In O", "tags": "1110100111100111100000000110110111001101000010001111101001101001000010112221222212112121221121211111221121111122211211221122122112221211122212211111111111111111111111", "positions_angstrom": [[6.071, 7.871, 12.336], [7.708, 7.881, 12.089], [5.986, 6.156, 9.017], [5.727, 4.44, 7.207], [4.884, 8.496, 11.43], [9.86, 3.636, 5.807], [4.069, 10.345, 7.546], [7.711, 8.059, 10.448], [5.801, 2.265, 13.538], [6.839, 3.746, 9.506], [6.971, 2.171, 16.648], [3.89, 1.062, 5.203], [5.192, 7.603, 5.991], [5.881, 1.006, 10.887], [1.004, 4.889, 9.988], [3.258, 5.738, 8.968], [1.679, 6.114, 9.149], [2.062, 2.992, 5.556], [9.553, 6.292, 5.965], [6.739, 4.906, 8.364], [4.602, 10.347, 6.0], [10.162, 10.208, 6.433], [0.714, 2.523, 7.743], [4.682, 3.587, 5.119], [3.867, 2.398, 7.462], [9.146, 4.313, 14.454], [2.039, 0.44, 11.945], [0.279, 1.008, 5.636], [8.9, 2.284, 8.863], [8.625, 8.753, 9.308], [3.622, 2.554, 5.842], [1.708, 7.41, 10.167], [2.348, 3.045, 11.359], [5.471, 9.218, 16.694], [6.201, 0.14, 6.168], [4.479, 6.776, 8.835], [2.189, 7.245, 11.753], [0.526, 1.527, 10.214], [4.22, 1.172, 8.488], [10.078, 9.865, 16.27], [7.399, 4.626, 5.231], [4.439, 8.884, 5.293], [8.222, 4.952, 7.678], [5.248, 6.187, 5.196], [5.552, 1.313, 9.322], [1.017, 6.368, 7.672], [5.783, 4.693, 5.614], [9.318, 7.638, 8.301], [2.539, 5.663, 11.964], [1.556, 4.448, 11.48], [3.045, 1.141, 9.596], [2.074, 1.551, 10.799], [7.472, 1.309, 10.805], [8.778, 4.847, 6.131], [5.283, 10.073, 11.292], [7.301, 9.563, 6.67], [8.658, 9.953, 5.892], [0.389, 4.326, 12.602], [3.443, 8.198, 12.159], [10.303, 7.266, 7.056], [5.34, 2.087, 11.977], [10.142, 0.188, 7.987], [4.367, 7.405, 7.361], [7.949, 2.722, 10.082], [7.586, 9.566, 8.273], [0.325, 8.695, 6.402], [10.347, 1.604, 8.754], [0.586, 2.57, 6.128], [8.741, 3.472, 11.247], [6.732, 8.081, 6.268], [9.728, 9.515, 10.251], [4.553, 7.945, 9.941], [8.635, 9.451, 21.867], [5.136, 6.728, 22.066], [1.637, 8.203, 23.452], [8.849, 5.177, 18.189], [3.378, 1.807, 23.876], [10.383, 0.366, 22.346], [5.129, 4.199, 21.869], [10.383, 5.615, 22.352], [4.731, 5.048, 18.061], [5.138, 8.202, 23.456], [3.479, 8.081, 19.382], [1.689, 0.064, 17.994], [6.884, 0.364, 22.353], [3.4, 5.338, 20.294], [6.882, 1.804, 23.881], [6.799, 2.86, 20.03], [10.386, 9.498, 23.819], [1.634, 6.728, 22.064], [10.27, 7.895, 20.089], [8.485, 4.019, 19.841], [1.632, 1.479, 22.06], [6.849, 5.001, 16.648], [8.63, 2.951, 23.457], [10.323, 0.925, 17.965], [3.504, 0.143, 20.117], [5.533, 7.711, 17.395], [6.933, 1.38, 18.601], [8.592, 7.672, 18.114], [1.63, 2.95, 23.453], [6.889, 9.498, 23.829], [1.19, 2.492, 18.678], [10.401, 6.966, 15.373], [3.385, 7.058, 23.876], [5.547, 10.232, 18.05], [3.294, 2.86, 20.011], [4.987, 3.961, 19.773], [1.738, 4.175, 19.774], [1.319, 8.225, 15.808], [10.382, 1.804, 23.877], [3.384, 5.615, 22.351], [8.635, 6.729, 22.065], [3.033, 1.484, 18.503], [9.223, 2.91, 13.026], [8.633, 1.481, 22.063], [10.362, 6.629, 18.569], [10.293, 0.052, 20.019], [3.388, 9.501, 23.827], [10.387, 7.056, 23.88], [10.352, 5.079, 20.226], [8.569, 9.128, 19.702], [5.141, 9.449, 21.871], [5.134, 1.477, 22.067], [6.869, 5.369, 19.988], [8.637, 8.202, 23.453], [6.883, 5.614, 22.354], [1.116, 8.02, 17.835], [9.757, 1.911, 16.221], [3.383, 0.365, 22.35], [6.873, 4.247, 23.83], [1.64, 9.45, 21.866], [8.43, 10.485, 18.162], [5.13, 2.952, 23.455], [6.884, 0.08, 20.257], [8.882, 2.467, 18.651], [5.107, 9.186, 19.787], [8.624, 4.201, 21.872], [6.888, 7.054, 23.881], [1.63, 4.199, 21.87], [6.969, 6.472, 18.186], [10.376, 4.246, 23.826], [3.379, 4.25, 23.827], [5.018, 1.186, 14.447], [1.637, 9.752, 14.465], [1.603, 9.175, 19.676], [0.881, 7.633, 12.639], [10.02, 6.124, 13.575], [9.936, 1.089, 13.334], [7.441, 2.089, 13.712], [0.13, 9.874, 12.177], [3.339, 6.674, 17.827], [8.544, 9.085, 12.902], [3.261, 1.996, 16.488], [5.41, 3.693, 14.223], [6.751, 8.013, 19.787], [2.768, 6.918, 15.911], [6.772, 9.504, 15.787], [8.583, 3.697, 16.405], [5.034, 2.36, 18.36], [4.003, 9.421, 16.121], [8.545, 0.05, 15.19], [1.566, 5.457, 18.272], [5.034, 3.431, 16.285], [3.205, 0.417, 14.954], [8.353, 6.484, 12.512]]}, "structure_after_r2SCAN": {"cell_angstrom": [10.5, 10.5, 29.0], "elements": "O Si O O Si O O O Si O O O Si Si O O Si O O Si Si Si O O O O O O O Si Si O O Si O Si Si O Si O O O O O O O Si O O Si O Si O Si O Si O O O Si O O O Si O O Si Si O O O O O O Hf O O Hf O Hf O Hf O O Hf O O O O O O Hf O O Hf Hf O O Hf O Hf O O O O O O Hf Hf Hf O Hf O Hf Hf O Hf O O O O Hf O O O Hf Hf O O Hf O O O Hf O O Hf O O O Hf O O O O In O In O O Ce In O O O O O O Ce O O Ce O Ce In O", "tags": "1110100111100111100000000110110111001101000010001111101001101001000010112221222212112121221121211111221121111122211211221122122112221211122212211111111111111111111111", "positions_angstrom": [[5.898, 7.842, 12.268], [7.526, 7.854, 12.02], [5.978, 6.149, 9.03], [5.727, 4.44, 7.207], [4.751, 8.557, 11.392], [9.86, 3.636, 5.807], [4.069, 10.345, 7.546], [7.622, 8.029, 10.393], [5.374, 2.573, 13.257], [6.788, 3.713, 9.467], [5.952, 2.363, 16.265], [3.89, 1.062, 5.203], [5.192, 7.603, 5.991], [5.831, 1.032, 10.811], [0.915, 4.97, 9.998], [3.246, 5.748, 8.998], [1.666, 6.142, 9.144], [2.062, 2.992, 5.556], [9.553, 6.292, 5.965], [6.739, 4.906, 8.364], [4.602, 10.347, 6.0], [10.162, 10.208, 6.433], [0.714, 2.523, 7.743], [4.682, 3.587, 5.119], [3.867, 2.398, 7.462], [8.93, 4.463, 14.441], [2.058, 0.701, 12.14], [0.279, 1.008, 5.636], [8.891, 2.248, 8.892], [8.571, 8.718, 9.286], [3.622, 2.554, 5.842], [1.67, 7.47, 10.107], [2.298, 3.182, 11.318], [4.549, 9.333, 16.175], [6.201, 0.14, 6.168], [4.479, 6.776, 8.835], [2.045, 7.338, 11.711], [0.579, 1.468, 10.202], [4.22, 1.172, 8.488], [9.253, 9.919, 16.013], [7.399, 4.626, 5.231], [4.439, 8.884, 5.293], [8.222, 4.952, 7.678], [5.248, 6.187, 5.196], [5.616, 1.22, 9.223], [1.017, 6.368, 7.672], [5.783, 4.693, 5.614], [9.318, 7.638, 8.301], [2.403, 5.769, 11.994], [1.441, 4.54, 11.494], [3.112, 1.173, 9.681], [2.1, 1.651, 10.838], [7.417, 1.376, 10.868], [8.778, 4.847, 6.131], [5.225, 10.126, 11.326], [7.301, 9.563, 6.67], [8.658, 9.953, 5.892], [0.279, 4.367, 12.626], [3.282, 8.333, 12.096], [10.303, 7.266, 7.056], [5.141, 2.222, 11.682], [10.142, 0.188, 7.987], [4.367, 7.405, 7.361], [7.919, 2.739, 10.066], [7.586, 9.566, 8.273], [0.325, 8.695, 6.402], [10.347, 1.604, 8.754], [0.586, 2.57, 6.128], [8.719, 3.585, 11.159], [6.732, 8.081, 6.268], [9.631, 9.523, 10.224], [4.5, 7.988, 9.904], [7.564, 9.491, 21.391], [4.064, 6.768, 21.59], [0.565, 8.242, 22.976], [7.79, 5.237, 17.726], [2.306, 1.846, 23.4], [9.311, 0.406, 21.87], [4.058, 4.239, 21.394], [9.311, 5.655, 21.877], [3.783, 5.131, 17.623], [4.066, 8.242, 22.981], [2.55, 8.111, 19.038], [0.794, 0.036, 17.412], [5.812, 0.404, 21.877], [2.296, 5.373, 19.775], [5.81, 1.844, 23.405], [5.764, 2.909, 19.564], [9.314, 9.537, 23.343], [0.562, 6.768, 21.588], [9.145, 7.919, 19.652], [7.433, 4.084, 19.368], [0.561, 1.518, 21.584], [5.847, 5.126, 16.165], [7.558, 2.991, 22.981], [9.348, 0.956, 17.517], [2.444, 0.201, 19.629], [4.606, 7.857, 16.897], [5.927, 1.451, 18.129], [7.574, 7.736, 17.619], [0.559, 2.99, 22.978], [5.818, 9.538, 23.354], [0.217, 2.472, 18.137], [9.71, 7.397, 15.203], [2.314, 7.098, 23.4], [4.504, 10.338, 17.544], [2.255, 2.893, 19.498], [3.958, 3.987, 19.302], [0.658, 4.152, 19.29], [0.665, 8.614, 15.696], [9.311, 1.843, 23.401], [2.312, 5.655, 21.875], [7.563, 6.768, 21.589], [2.079, 1.53, 17.944], [8.97, 3.065, 12.989], [7.561, 1.521, 21.588], [9.313, 6.687, 18.115], [9.304, 0.092, 19.536], [2.316, 9.54, 23.352], [9.316, 7.096, 23.404], [9.296, 5.128, 19.753], [7.532, 9.161, 19.22], [4.069, 9.489, 21.395], [4.062, 1.517, 21.591], [5.811, 5.418, 19.533], [7.565, 8.242, 22.978], [5.811, 5.653, 21.878], [0.262, 8.014, 17.653], [8.724, 1.894, 15.78], [2.311, 0.404, 21.874], [5.802, 4.286, 23.355], [0.568, 9.489, 21.391], [7.411, 10.551, 17.693], [4.058, 2.992, 22.98], [5.826, 0.146, 19.782], [7.898, 2.522, 18.222], [4.124, 9.26, 19.308], [7.553, 4.241, 21.397], [5.816, 7.094, 23.406], [0.559, 4.239, 21.394], [5.929, 6.535, 17.699], [9.304, 4.286, 23.351], [2.307, 4.289, 23.352], [4.443, 1.564, 14.13], [0.848, 9.956, 14.131], [0.642, 9.27, 19.275], [0.683, 7.712, 12.51], [9.895, 6.212, 13.555], [9.468, 1.195, 13.11], [7.011, 2.469, 13.594], [-0.108, 9.973, 12.16], [2.253, 6.613, 17.605], [8.226, 9.145, 12.828], [2.348, 2.106, 15.916], [4.871, 4.004, 13.816], [5.738, 8.065, 19.331], [1.94, 7.13, 15.679], [5.888, 9.643, 15.318], [7.577, 3.77, 15.936], [4.013, 2.436, 17.881], [3.155, 9.602, 15.43], [7.783, -0.005, 14.745], [0.46, 5.388, 17.757], [4.079, 3.581, 15.786], [2.555, 0.688, 14.258], [8.207, 6.494, 12.473]]}, "run_times": ["melt and quench of 2 cells with the learned potential PET-MAD, 64 runs (166 atoms): 2,064 to 6,425 s each on 4 vCPUs (AMD EPYC, Intel Xeon).", "r²SCAN relaxation, 127 runs (166 atoms): 439 to 4,465 s each on 16 vCPUs (AMD EPYC, Intel Xeon).", "HSE06 single point, 4 runs (166 atoms): 802 to 1,595 s each on 16 vCPUs (AMD EPYC, Intel Xeon).", "r²SCAN relaxation, with no result as it passed its time limit: 21,604 s on 16 vCPUs (AMD EPYC)."]}